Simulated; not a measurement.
{"material": "amorphous ZnSnO₃", "defect": "interstitial H", "method": "These results are calculated by density functional theory, in the hybrid HSE06 unless a key names another functional. The film is modelled by 6 periodic cells, with no surface, which were chosen from 8 for a low energy and a wide gap. First the learned potential PET-MAD-S 1.6 quenched them from the melt at about 60 K/ps, with springs to keep hot anions from pairing. r²SCAN then aged each by keeping whichever of over 100 local disturbances lowered it, and r²SCAN+rVV10 relaxed it to zero stress. Plain r²SCAN then relaxed its atoms once more. Each site is a random hollow of a cell. The film only relaxes about the defect, and isn't melted or annealed with it, so an impurity that was there during growth may be bonded otherwise. The search can move the defect by a bond or more, and to another place at each charge. Our plane-wave PAW DFT code relaxed each charge at fixed volume and spin, first in r²SCAN (500 eV) from distorted starts and from the neighbouring charges' structures, and then in HSE06 (450 eV) from the best of those, at the k-point (¼, ¼, ¼), with Γ too for the band edges. Spin–orbit coupling and zero-point motion are left out. Charged cells have Kumagai and Oba's correction, and vertical levels that of Gake et al., both in our own code, with the film's dielectric constants from perturbation theory in r²SCAN, at Γ in one to three of its cells.", "known_error": "In our tests, mostly on vacancies, H and main-group guests in oxides and nitrides, a site's thermodynamic level in HSE06 moved by 0.05 eV in VASP at the same structures (root mean square), by 0.2 in a cell four times as large, and by 0.2 with 60% more starts, which moved a mean of six sites by 0.1. Most hardly moved, and a few by 1 eV or more. Those starts moved HSE06's vertical levels by 0.4 eV, and formation energies in both HSE06 and r²SCAN by 0.2, apart from two sites in Si₃N₄. Where we compared them, HSE06's gaps of such cells lay from about 1.5 eV under measured ones (SiO₂ and AlN) to about 1 over (Nb₂O₅), so whether a level near an edge is in a real film's gap isn't settled.", "check_against_measurements": "In HSE06, eleven vertical levels in amorphous oxides were 0.9 eV from measured absorption, photoemission and detrapping energies (root mean square), which misses our bar of 0.6, though an absorption also has the attraction that these leave out. The error in a change was 1.2 eV, against 2.1 for predicting none. HSE06's thermodynamic levels in two silicate glasses failed against redox potentials in melts: under 80% of pairs were in order, and changes were worse than predicting none. A melt compensates each charge and these cells don't, and the errors follow the defect's charge, by about 1 eV for each unit.", "definitions": "A level is the Fermi level at which two relaxed charges are equal in energy, whatever barrier lies between them. A vertical level keeps the atoms of its first charge, and has no attraction between electron and hole. Each method's edges are its own highest filled and lowest empty levels of the same cell with nothing added. They can be tail states, and they and the film's own traps can lie on the miscoordinated atoms that a fast quench leaves. U is the level at which a charge gains an electron less that at which it loses one. It is given only at sites where every carrier is on or beside the defect, so its mean needn't be the difference of the mean levels. A carrier counts as spread if under about half of it lies in a sphere of 15 atoms' volume. So small a cell can't hold a shallow, hydrogen-like state. A state with no unpaired electron is spin-restricted. Each method has its own state of each charge, which is the lowest that it found, except that one with a spread carrier has to be 0.7 eV lower to count, and one with a carrier trapped elsewhere 0.5 eV. Charges that weren't tried can be lower, as the film itself can trap further carriers. A bond is any contact within 0.45 Å of the covalent radii's sum that no third atom bridges at over 80°. Formation energies have the Fermi level at the method's own valence edge, and exchange atoms with H₂ molecules. They leave out what the glass itself gained, where undoing the defect shows a gain.", "charges_tried": ["+1", "0", "−1"], "sites": 6, "levels": [{"charges": "+1/0", "above_valence_edge_in_hse06_ev": null, "below_conduction_edge_in_hse06_ev": null, "above_valence_edge_by_site_in_hse06_ev": [null, null, null, null, null, null], "notes_on_hse06": ["At all 6 sites there is no value, as a carrier is spread over the cell at charge 0."]}, {"charges": "0/−1", "above_valence_edge_in_hse06_ev": null, "below_conduction_edge_in_hse06_ev": null, "above_valence_edge_by_site_in_hse06_ev": [null, null, null, null, null, null], "notes_on_hse06": ["At 5 of the 6 sites there is no value, as a carrier is spread over the cell at charge 0 and −1.", "At 1 of the 6 sites there is no value, as a carrier is spread over the cell at charge 0."]}, {"charges": "+1/−1", "above_valence_edge_in_hse06_ev": {"mean": 3.39, "sites": 1}, "below_conduction_edge_in_hse06_ev": {"mean": -0.89, "sites": 1}, "above_valence_edge_by_site_in_hse06_ev": [null, null, null, 3.39, null, null], "notes_on_hse06": ["At 5 of the 6 sites there is no value, as a carrier is spread over the cell at charge −1.", "At 1 of the 6 sites it lies above the conduction edge, so charge −1 is at best metastable."]}], "vertical_levels": [{"from_charge": "−1", "to_charge": "0", "above_valence_edge_in_hse06_ev": {"mean": 0.3, "sites": 1}, "below_conduction_edge_in_hse06_ev": {"mean": 2.19, "sites": 1}, "above_valence_edge_by_site_in_hse06_ev": [null, null, null, 0.3, null, null], "notes_on_hse06": ["At 5 of the 6 sites there is no value, as a carrier lay away from the defect, the orbital nearest the gap wasn't the defect's, the changed state wasn't found on it, or a calculation failed. The mean leaves such sites out."]}], "states_in_hse06": [{"charge": "+1", "sites_by_where_its_carriers_lie": {"on or beside the defect": 6}, "sites_where_it_is_the_lowest_of_the_charges_tried_somewhere_in_the_gap": 6, "sites_by_unpaired_electrons": {"0": 6}, "bonds_of_the_added_H": {"O": {"mean_number": 1.0, "mean_length_angstrom": 0.98}}, "formation_energy_in_hse06_ev": {"mean": -3.32, "standard_deviation": 0.28, "sites": 6}, "formation_energy_in_r2scan_ev": {"mean": -2.38, "standard_deviation": 0.28, "sites": 6}}, {"charge": "0", "sites_by_where_its_carriers_lie": {"some spread over the cell": 6}, "sites_where_it_is_the_lowest_of_the_charges_tried_somewhere_in_the_gap": 0}, {"charge": "−1", "sites_by_where_its_carriers_lie": {"some spread over the cell": 5, "on or beside the defect": 1}, "sites_where_it_is_the_lowest_of_the_charges_tried_somewhere_in_the_gap": 0, "sites_by_unpaired_electrons": {"0": 1}, "bonds_of_the_added_H": {"Sn": {"mean_number": 1.0, "mean_length_angstrom": 1.7}}, "formation_energy_in_hse06_ev": {"mean": 3.29, "sites": 1}}], "film": {"cells": 6, "atoms_in_a_cell": {"O": 63, "Sn": 21, "Zn": 21}, "atoms_of_all_its_cells_by_number_of_bonds_in_r2scan": {"O": {"2": 3, "3": 251, "4": 124}, "Sn": {"4": 1, "5": 35, "6": 90}, "Zn": {"3": 5, "4": 87, "5": 31, "6": 3}}, "density_in_r2scan_rvv10_g_per_cm3": 6.31, "static_dielectric_constant_in_r2scan": 15.21, "electronic_dielectric_constant_in_r2scan": 4.31, "gap_in_hse06_ev": 2.5, "gap_in_r2scan_ev": 1.29, "cells_found_to_trap_one_hole_stably_with_nothing_added_in_hse06": "6 of 6", "level_of_that_hole_above_valence_edge_in_hse06_ev": {"mean": 0.72, "standard_deviation": 0.16, "sites": 6}, "cells_found_to_trap_one_electron_stably_with_nothing_added_in_hse06": "0 of 6"}, "run_times": ["a batch of r²SCAN relaxations in our DFT code, 95 runs (105 to 106 atoms): 14 to 1,109 s each on 16 vCPUs (AMD EPYC).", "a batch of r²SCAN single points in our DFT code, 6 runs (105 atoms): 11 to 14 s each on 16 vCPUs (AMD EPYC).", "a batch of HSE06 relaxations in our DFT code, 32 runs (2 to 106 atoms): 13 to 1,038 s each on 16 vCPUs (AMD EPYC).", "a batch of HSE06 single points in our DFT code, 7 runs (105 to 106 atoms): 33 to 237 s each on 16 vCPUs (AMD EPYC)."]}